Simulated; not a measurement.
{"formula": "CuMnFeTe3", "space_group": "P2_1/m", "property": "band gap", "method": {"name": "HSE06, without phonons or spin–orbit coupling", "program": "dft", "known_error": "In our tests HSE06 left no gap in two magnets that are measured to have one of about 1 eV or more."}, "notes": ["The calculation keeps the crystal's symmetry, so it could miss a gap that needs orbitals or charges to order, or atoms to pair.", "The remaining notes are on the crystal's structure and ground state.", "r²SCAN+rVV10 can give a metal moments that are too large, or that the real one lacks, and can choose the wrong order."], "caution": "Some of these results are doubtful; see the notes after them.", "structure": {"cell": {"a": 7.708, "b": 3.731, "c": 10.372, "beta": 104.27}, "sites": [["Cu", "2e", 0.0866, 0.25, 0.0804], ["Mn", "2e", 0.7334, 0.25, 0.7058], ["Fe", "2e", 0.5388, 0.25, 0.4301], ["Te", "2e", 0.0837, 0.25, 0.8293], ["Te", "2e", 0.2177, 0.25, 0.4914], ["Te", "2e", 0.4347, 0.25, 0.1728]], "relaxed_in": "r²SCAN+rVV10", "starting_structure": "a calculated one from the Open Quantum Materials Database"}, "values": {"band_gap_eV": 0.0}, "ground_state": {"method": "r²SCAN+rVV10", "program": "dft", "energy_above_hull_meV_per_atom": 45, "band_gap_eV": 0.0, "band_gap_with_spin_orbit_eV": 0.0, "magnetic_order": "ferrimagnetic"}, "notes_on_the_results": {"notes": ["Neither spin has a gap at the Fermi level in HSE06.", "HSE06's state is the lower of two that were found with the d or f orbitals filled differently, by 2 meV per atom."]}, "run_times": {"this_property": ["HSE06 single point with band energies (12 atoms, 70 k-points, bands at 11 k-points, spin-polarised): 2.2 min on 16 vCPUs (AMD EPYC).", "HSE06 single point with band energies (12 atoms, 70 k-points, bands at 11 k-points, spin-polarised): 2.1 min on 32 vCPUs (AMD EPYC).", "PBEsol+U single point, 2 runs (12 atoms, 12 k-points, spin-polarised): 13 to 15 s each on 4 vCPUs (AMD EPYC).", "PBEsol+U search for the lowest filling of the orbitals (12 atoms, 12 k-points, spin-polarised, light settings): 2.2 min on 4 vCPUs (AMD EPYC).", "Together these used 1.9 vCPU-hours."]}}